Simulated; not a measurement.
{"formula": "Hf2Fe3Ga4", "space_group": "Fmmm", "property": "plasma frequency and Fermi velocity", "method": {"name": "r²SCAN", "program": "The DFT code and BoltzTraP2 26.3.1", "known_error": "In our tests on 28 metals, its plasma frequencies missed the measured ones by 13% in the median and were mostly too high, most of all in the magnets Fe and FeSn, at 1.7 and 2.6 times the measured."}, "notes": ["BoltzTraP2 interpolated the bands from 698 irreducible k-points. The sums over the Fermi surface are at 300 K, without spin–orbit coupling. The plasma frequency is Drude's, unscreened. All electrons are taken to have one mean free path λ, which isn't calculated. Correlations that make electrons heavier are left out.", "These are the figures of the magnetic order that is given, and can change much with that order.", "The remaining notes are on the crystal's structure and ground state.", "r²SCAN puts the magnetic metals Cr, Fe and Co too low in energy beside many of their compounds, so one that has been made can seem unstable, most of all where that element is among its competing phases.", "r²SCAN can give a metal moments that are too large, or that the real one lacks, and can choose the wrong order."], "structure": {"cell": {"a": 5.027, "b": 8.627, "c": 12.401}, "sites": [["Hf", "8i", 0, 0, 0.3761], ["Fe", "4a", 0, 0, 0], ["Fe", "8e", 0.25, 0.25, 0], ["Ga", "16m", 0, 0.1634, 0.1691]], "relaxed_in": "r²SCAN", "starting_structure": "a calculated one from the Alexandria database"}, "values": {"plasma_frequency_eV": 3.79, "rms_fermi_velocity_1e5_m_per_s": 4.96, "resistivity_times_mean_free_path_1e-16_ohm_m2": 18.2, "lowest_plasma_frequency_eV": 3.04, "highest_plasma_frequency_eV": 4.15, "resistivity_times_mean_free_path_along_best_axis_1e-16_ohm_m2": 15.5, "resistivity_times_mean_free_path_along_worst_axis_1e-16_ohm_m2": 28.0, "spin_polarisation_of_current_percent": 46}, "ground_state": {"method": "r²SCAN", "program": "dft", "energy_above_hull_meV_per_atom": 21, "magnetic_order": "ferromagnetic"}, "notes_on_the_results": {"notes": ["The plasma frequency is 4.15 eV along b, 4.10 along a and 3.04 along c, with a root mean square of 3.79.", "The resistivity times λ is 15.5 × 10⁻¹⁶ Ω m² along b, 15.5 along a and 28.0 along c, with a harmonic mean of 18.2.", "The mean plasma frequency is 3.25 eV for the majority spin and 1.96 eV for the minority spin, which add in squares. In these sums the two spins have 0.21 and 0.13 states per eV and atom, with root-mean-square velocities of 5.39 and 4.17 × 10⁵ m/s. With one relaxation time, the current's spin polarisation is 46%, in favour of the majority spin."]}, "run_times": {"this_property": ["r²SCAN single point with band energies, 5 runs (9 atoms, 672 k-points, spin-polarised): from 17 s (bands at 108 k-points) to 42 s (bands at 698 k-points) on 16 vCPUs (AMD EPYC), summing to 2.5 min.", "BoltzTraP2, band interpolation and Boltzmann transport, 3 runs (9 atoms, 12 bands): from 7 s (108 irreducible k-points) to 9 s (698 irreducible k-points) on 4 vCPUs (AMD EPYC), summing to 23 s.", "Together these used 41 vCPU-minutes."]}}